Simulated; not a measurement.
{"formula": "Fe4Co3", "space_group": "I4/mmm", "property": "orbital make-up of the electronic states", "method": {"name": "r²SCAN, with Löwdin's projections of the states", "program": "our DFT code", "known_error": "In our tests on 61 crystals, our DFT code and VASP agreed within 0.05 eV on a centre and 1 point on a share nine times in ten, but another choice of orbitals often changes a share by 10 to 60% of itself, and typically moves a centre by 0.1 eV, or by 0.3 for an early metal's d and 0.7 for a metal's p."}, "notes": ["Our DFT code projects the states on free atoms' orbitals, made orthogonal by Löwdin's method, and our own script averages over energy, so counts and shares are approximate.", "A shell's centre is the mean energy of the middle 80% of its filled states, over all its element's atoms, and its marks are the means around their 10% and 90% points. Its count includes its share of the bonds, so a formally empty shell has one too.", "Energies are from the Fermi level, and states are counted down to −12 eV. A shell may have gaps between its marks, so its centre is a mean and needn't be a level. Weight in a distant band can pull a mark far out, and the centre too.", "Densities of states are of both spins, and are converged to about 5%, except beside narrow peaks and in dips. Those at the Fermi level are averaged over about 0.1 eV, so beside a steep edge they take in its tail.", "The rest of the states lies in shells that aren't named, such as most elements' outer s, or in no orbital, as between the atoms. Most metals' empty p shells aren't projected on, so their neighbours' counts and shares take in part of that weight.", "The remaining notes are on the crystal's structure and ground state.", "r²SCAN puts the magnetic metals Cr, Fe and Co too low in energy beside many of their compounds, so one that has been made can seem unstable, most of all where that element is among its competing phases.", "r²SCAN can give a metal moments that are too large, or that the real one lacks, and can choose the wrong order."], "structure": {"cell": {"a": 2.835, "c": 19.99}, "sites": [["Fe", "4e", 0, 0, 0.2874], ["Fe", "4e", 0, 0, 0.4289], ["Co", "2a", 0, 0, 0], ["Co", "4e", 0, 0, 0.142]], "relaxed_in": "r²SCAN", "starting_structure": "a calculated one from the Alexandria database"}, "values": {"filled_shells": {"Fe 3d": {"electrons_per_atom": 6.7, "centre_eV": -3.31, "lower_mark_eV": -5.4, "upper_mark_eV": -1.6}, "Co 3d": {"electrons_per_atom": 7.8, "centre_eV": -2.96, "lower_mark_eV": -5.1, "upper_mark_eV": -1.5}}, "states_at_the_fermi_level_per_eV_per_atom": 0.36, "mean_states_per_eV_per_atom_in_ranges_from_the_fermi_level": {"−1.5 to 0 eV": 0.49, "−0.3 to 0 eV": 0.27, "0 to 0.3 eV": 0.55, "0 to 1.5 eV": 1.01}, "shares_at_the_fermi_level_percent": {"Fe 3d": 58, "Co 3d": 17, "the rest": 25}, "states_at_the_fermi_level_per_eV_per_atom_of_its_element": {"Fe 3d": 0.37, "Co 3d": 0.15}}, "ground_state": {"method": "r²SCAN", "program": "our DFT code", "energy_above_hull_meV_per_atom": 7, "magnetic_order": "ferromagnetic"}, "notes_on_the_results": {"notes": ["Within 1.5 eV of the Fermi level the density of states, per eV and atom and averaged over about 0.1 eV, is highest (1.84) at +1.45 eV. Within 1.5 eV of the Fermi level it is lowest (0.19) at −0.45 eV."]}, "run_times": {"this_property": ["Our DFT code, r²SCAN single point with density of states (7 atoms, 13×13×13 k-mesh, 23×23×23 k-mesh for the density of states, spin-polarised): 68 s on 16 vCPUs (AMD EPYC)."]}}